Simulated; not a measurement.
{"formula": "Mg(HSeO3)2", "space_group": "P2_1/c", "property": "lattice thermal conductivity", "of": {"temperature_K": 300}, "method": {"name": "the phonons' Boltzmann equation with three-phonon, four-phonon and isotope scattering, and wave-like tunnelling between branches, on forces from r²SCAN", "program": "The DFT code, phono3py 4.13 and FourPhonon 1.3, with our own scripts for the force constants", "known_error": "In our test of r²SCAN near 300 K on 44 crystals that are bonded in three dimensions, it lay typically 13% above single crystals' measured values and 50% above polycrystals', and one in ten was off by a factor of 2. None of those was a metal or a magnet, or held hydrogen."}, "notes": ["The conductivity is a mean over directions, for the perfect lattice as it is at 0 K, whether or not that survives to this temperature.", "The force constants were fitted to the forces in 70 randomly displaced supercells, with Born charges found by perturbation theory with r²SCAN.", "The strongest bonds set the cubic forces' share, which says little of a loosely held atom.", "The carriers' medians are weighted by the heat that each mode carries, and that of the free path needn't be the product of the other two. These medians follow whichever modes still carry the heat, so more scattering can raise them.", "Branches are counted from the lowest at each wavevector.", "The phonons' mesh has 315 wavevectors, and a listed mode's share of the heat is that of all its equivalent wavevectors together. The modes nearest Γ also stand for the longer waves that the mesh misses, so their shares, and those of the lowest frequencies, depend on the mesh. The four-phonon rates are sampled at random, so the lifetime and share of a mode that is scattered mostly that way can be far off.", "Tunnelling between branches is in the conductivity, and is left out of the shares of the heat and of the medians.", "Hydrogen's zero-point motion is large, and its effect on the force constants is left out. In our test, r²SCAN gave LiH 1.5 times its measured conductivity, and NaH 3 times a pressed pellet's.", "An element's sites are numbered in the order in which the structure lists them.", "Wavevectors q are in the reciprocal axes of the conventional cell.", "The remaining notes are on the crystal's structure and ground state.", "The gap in r²SCAN is typically 20 to 30% too narrow, by our tests."], "structure": {"cell": {"a": 5.575, "b": 5.259, "c": 10.552, "beta": 120.9}, "sites": [["Mg", "2a", 0, 0, 0], ["H", "4e", 0.2968, 0.0394, 0.5273], ["Se", "4e", 0.3226, 0.6824, 0.3348], ["O", "4e", 0.1745, 0.5753, 0.7202], ["O", "4e", 0.2572, 0.7527, 0.9714], ["O", "4e", 0.3141, 0.2165, 0.5677]], "relaxed_in": "r²SCAN", "starting_structure": "a calculated one from the Materials Project"}, "values": {"conductivity_W_per_m_K": 3.0, "conductivity_by_axis_W_per_m_K": {"a": 3.6, "b": 2.4, "c": 3.2}, "isotopically_pure_conductivity_W_per_m_K": 3.1, "conductivity_in_100_nm_grains_W_per_m_K": 2.4, "conductivity_by_axis_within_one_100_nm_grain_W_per_m_K": {"a": 2.8, "b": 1.9, "c": 2.5}, "frequency_below_which_heat_is_carried_in_100_nm_grains_cm-1": {"50%": 62, "90%": 233}, "percent_of_heat_by_the_lowest_three_branches_in_100_nm_grains": 58, "lattice_thermal_diffusivity_mm2_per_s": 1.4, "isochoric_heat_capacity_MJ_per_m3_K": 2.21, "heat_carriers": {"median_free_path_nm": 21, "median_speed_km_per_s": 2.5, "median_lifetime_ps": 7.6, "percent_of_heat_capacity_that_carries_half_the_heat": 0.97}, "frequency_below_which_heat_is_carried_cm-1": {"50%": 52, "90%": 197}, "percent_of_heat_by_frequency_cm-1": {"0 to 50": 44, "50 to 100": 35, "100 to 150": 8, "150 to 200": 3, "200 to 250": 3, "250 to 300": 1, "300 to 350": 2, "over 350": 4}, "percent_of_heat_by_branch": {"1": 26, "2": 24, "3": 17, "4": 6, "5": 3, "6": 2, "7 to 66": 22}, "modes_that_carry_the_most_heat": [{"branch": 1, "at": "q = (0, 0, 1/5)", "equivalent_wavevectors": 2, "frequency_cm-1": 23, "speed_km_per_s": 3.1, "lifetime_ps": 38, "percent_of_heat": 2.3}, {"branch": 3, "at": "q = (0, 0, 1/5)", "equivalent_wavevectors": 2, "frequency_cm-1": 32, "speed_km_per_s": 4.4, "lifetime_ps": 18, "percent_of_heat": 2.2}, {"branch": 2, "at": "q = (1/7, 0, −1/5)", "equivalent_wavevectors": 2, "frequency_cm-1": 28, "speed_km_per_s": 3.3, "lifetime_ps": 25, "percent_of_heat": 2.1}, {"branch": 3, "at": "q = (1/7, 0, −1/5)", "equivalent_wavevectors": 2, "frequency_cm-1": 45, "speed_km_per_s": 4.6, "lifetime_ps": 12, "percent_of_heat": 1.9}, {"branch": 2, "at": "q = (1/7, 1/9, 0)", "equivalent_wavevectors": 4, "frequency_cm-1": 40, "speed_km_per_s": 3.0, "lifetime_ps": 18, "percent_of_heat": 1.9}, {"branch": 2, "at": "q = (1/7, 1/9, −1/5)", "equivalent_wavevectors": 4, "frequency_cm-1": 37, "speed_km_per_s": 3.0, "lifetime_ps": 18, "percent_of_heat": 1.9}, {"branch": 3, "at": "q = (0, 1/9, 1/5)", "equivalent_wavevectors": 4, "frequency_cm-1": 52, "speed_km_per_s": 4.7, "lifetime_ps": 7.8, "percent_of_heat": 1.9}, {"branch": 1, "at": "q = (1/7, 1/9, −1/5)", "equivalent_wavevectors": 4, "frequency_cm-1": 28, "speed_km_per_s": 2.8, "lifetime_ps": 20, "percent_of_heat": 1.9}], "heat_capacity_weighted_anharmonic_linewidth_percent_of_frequency": 3.2, "cubic_forces_at_classical_thermal_displacements_percent_of_harmonic": 17, "four_phonon_percent_of_heat_carrying_phonons_scattering": 24, "tunnelling_percent_of_conductivity": 12}, "ground_state": {"method": "r²SCAN", "program": "dft", "energy_above_hull_meV_per_atom": 0, "magnetic_order": "none"}, "notes_on_the_results": {"notes": ["The conductivity would be 31% higher without four-phonon scattering, and unchanged in the relaxation-time approximation.", "Our own correction for the longest sound waves, which phono3py's mesh samples poorly, gives 14% of the conductivity.", "The grains' walls are taken to scatter every phonon. The conductivity in grains includes 0.38 W/(m K) of tunnelling, which was calculated again with the walls' scattering added to the modes' widths. The values by axis within one grain include tunnelling.", "Tunnelling isn't calculated again for the mean values without four-phonon scattering and with one isotope of each element, but is held at 0.38 W/(m K).", "By the fitted force constants, the lowest optical mode at Γ is 76 cm⁻¹, with 65% of its kinetic energy on O (36% on O1 and 23% on O3) and 35% on Se; and the lowest mode of the waves that double the cell, at q = (0, 1/2, 0), is 53 cm⁻¹, moving the atoms mostly along a, with 55% of its kinetic energy on Se and 38% on O (14% on O3 and 13% on O1). A mode can be low because its atoms are heavy, so these shares needn't show which atom is held most loosely.", "A separate calculation of its harmonic spectrum, by frozen waves, found no imaginary mode at its own wavevectors."]}, "run_times": {"this_property": ["Drawing of randomly displaced supercells: 2 s on 4 vCPUs (AMD EPYC).", "r²SCAN single point, 62 runs: from 7 s (110 atoms, 2 k-points) to 20 s (110 atoms, 2×2×2 k-mesh) on 16 vCPUs (AMD EPYC), summing to 11 min.", "r²SCAN single point, 12 runs (66 atoms, 4 k-points): 15 to 18 s each on 4 vCPUs (AMD EPYC), summing to 3.4 min.", "r²SCAN DFPT permittivity and Born charges with their ground state (22 atoms, 36 k-points, further k-points of its own for the field's response): 14 s on 16 vCPUs (AMD EPYC).", "phono3py and FourPhonon, phonon Boltzmann transport with three-phonon scattering and randomly sampled four-phonon processes, after a fit of force constants to given forces (22 atoms, 315 three-phonon q-points): 7.4 min on 16 vCPUs (AMD EPYC).", "Together these used 5.3 vCPU-hours."]}}